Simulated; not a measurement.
{"formula": "Rb2MnGeBr6", "space_group": "Fm-3m", "property": "orbital make-up of the electronic states", "method": {"name": "r²SCAN+U+rVV10 (U = 1.7 eV on Mn), with Löwdin's projections of the states", "program": "our DFT code", "known_error": "In our tests on eleven compounds of Cr to Ni, VASP's U, which acts on other orbitals than our DFT code's, gave the d states 1 to 9 points more of the valence edge, in one made the lowest empty state another band's, and moved the d states' centre up by up to 0.4 eV and the anion's p down by up to 0.6 in the five where those were compared, while another choice of orbitals often changes a share by 10 to 60% of itself."}, "notes": ["Our DFT code projects the states on free atoms' orbitals, made orthogonal by Löwdin's method, and our own script averages over energy, so counts and shares are approximate.", "A shell's centre is the mean energy of the middle 80% of its filled states, over all its element's atoms, and its marks are the means around their 10% and 90% points. Its count includes its share of the bonds, so a formally empty shell has one too.", "Energies are from the valence-band top, and states are counted down to −12 eV, or −17 for Rb 4p, Ge 4s, Ge 4p and Br 4p. A shell may have gaps between its marks, so its centre is a mean and needn't be a level. Weight in a distant band can pull a mark far out, and the centre too.", "The U lowers the filled states of the shell that it acts on and raises the empty ones, so these figures depend on its size.", "The shares of the highest filled and the lowest empty state are means over any states that are degenerate with them. Those within 0.3 eV can differ, since a flatter band nearby can outweigh that state.", "The rest of the states lies in shells that aren't named, such as most elements' outer s, or in no orbital, as between the atoms. Most metals' empty p shells aren't projected on, so their neighbours' counts and shares take in part of that weight.", "These states are calculated without spin–orbit coupling, which would split Br 4p and Rb 4p.", "The remaining notes are on the crystal's structure and ground state.", "In our tests on five chlorides and bromides, the gap in r²SCAN with a U was up to 1.5 eV too narrow.", "r²SCAN+U+rVV10 can choose the wrong magnetic order, or give one to a crystal that really has none."], "values": {"filled_shells": {"Rb 4p": {"electrons_per_atom": 6.0, "centre_eV": -10.37, "lower_mark_eV": -10.4, "upper_mark_eV": -10.3}, "Mn 3d": {"electrons_per_atom": 5.2, "centre_eV": -3.81, "lower_mark_eV": -4.7, "upper_mark_eV": -1.7}, "Ge 4s": {"electrons_per_atom": 1.9, "centre_eV": -6.34, "lower_mark_eV": -9.7, "upper_mark_eV": -0.5}, "Ge 4p": {"electrons_per_atom": 1.6, "centre_eV": null, "lower_mark_eV": null, "upper_mark_eV": -2.1}, "Br 4p": {"electrons_per_atom": 5.6, "centre_eV": -2.33, "lower_mark_eV": -4.3, "upper_mark_eV": -1.2}}, "shares_within_0.3_eV_of_the_valence_band_top_percent": {"Br 4p": 62, "Ge 4s": 20, "Mn 3d": 12, "Ge 4p": 3, "the rest": 3}, "shares_within_0.3_eV_of_the_conduction_band_bottom_percent": {"Ge 4p": 52, "Mn 3d": 9, "Br 4p": 6, "the rest": 32}, "shares_of_the_highest_filled_state_percent": {"Br 4p": 64, "Ge 4s": 20, "Mn 3d": 10, "Ge 4p": 3, "the rest": 3}, "shares_of_the_lowest_empty_state_percent": {"Ge 4p": 56, "Mn 3d": 3, "Br 4p": 3, "the rest": 38}}, "structure": {"cell": {"a": 10.8}, "sites": [["Rb", "8c", 0.25, 0.25, 0.25], ["Mn", "4a", 0, 0, 0], ["Ge", "4b", 0.5, 0.5, 0.5], ["Br", "24e", 0.2459, 0, 0]], "relaxed_in": "r²SCAN+U+rVV10 (U = 1.7 eV on Mn)", "starting_structure": "a calculated one from the Alexandria database"}, "ground_state": {"method": "r²SCAN+U+rVV10", "program": "our DFT code", "energy_above_hull_meV_per_atom": 36, "magnetic_order": "antiferromagnetic"}, "notes_on_the_results": {"notes": ["Part of Ge 4p lies far down, among the s bands, which pull its lower mark down to −14.6 eV, and can pull its centre too, which comes out at −5.28 eV, so neither is given as a value.", "The highest energy at which Rb 4p holds most of the states is −10.33 eV, and the next band begins 2.05 eV above that."]}, "run_times": {"this_property": ["Our DFT code, r²SCAN+U+rVV10 single point with density of states (20 atoms, 4×4×4 k-mesh, 9×9×9 k-mesh for the density of states, spin-polarised): 2.5 min on 16 vCPUs (Intel Xeon)."]}}